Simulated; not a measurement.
{"formula": "Hf2TiPtN", "space_group": "P4/mmm", "property": "plasma frequency and Fermi velocity", "method": {"name": "r²SCAN", "program": "The DFT code and BoltzTraP2 26.3.1", "known_error": "In our tests on 28 metals, its plasma frequencies missed the measured ones by 13% in the median and were mostly too high, most of all in the magnets Fe and FeSn, at 1.7 and 2.6 times the measured."}, "notes": ["BoltzTraP2 interpolated the bands from 834 irreducible k-points. The sums over the Fermi surface are at 300 K, without spin–orbit coupling. The plasma frequency is Drude's, unscreened. All electrons are taken to have one mean free path λ, which isn't calculated. Correlations that make electrons heavier are left out.", "These are the figures of the magnetic order that is given, and can change much with that order."], "caution": "The crystal's structure or ground state is in some doubt; see the notes after the results.", "values": {"plasma_frequency_eV": 3.18, "rms_fermi_velocity_1e5_m_per_s": 4.13, "resistivity_times_mean_free_path_1e-16_ohm_m2": 24.0, "lowest_plasma_frequency_eV": 3.18, "highest_plasma_frequency_eV": 3.19, "resistivity_times_mean_free_path_along_best_axis_1e-16_ohm_m2": 23.3, "resistivity_times_mean_free_path_along_worst_axis_1e-16_ohm_m2": 25.5}, "structure": {"cell": {"a": 4.359, "c": 4.096}, "sites": [["Hf", "2e", 0, 0.5, 0.5], ["Ti", "1a", 0, 0, 0], ["Pt", "1c", 0.5, 0.5, 0], ["N", "1b", 0, 0, 0.5]], "relaxed_in": "r²SCAN", "starting_structure": "a calculated one from the Alexandria database"}, "ground_state": {"method": "r²SCAN", "program": "dft", "energy_above_hull_meV_per_atom": 98, "magnetic_order": "antiferromagnetic", "kind_of_order_is_decided_in_this_method": false}, "notes_on_the_results": {"notes": ["The plasma frequency is 3.18 eV in the ab plane and 3.19 along c, with a root mean square of 3.18. On their own k-mesh, these sums have 0.35 states per eV and atom at the Fermi level.", "The resistivity times λ is 23.3 × 10⁻¹⁶ Ω m² in the ab plane and 25.5 along c, with a harmonic mean of 24.0.", "The remaining notes are on the crystal's structure and ground state.", "The magnetic order is undecided, since the lowest states are too close to rank with confidence. Only some starts reach its moments, and DFT often gives such a metal moments that the real one lacks, so this one's may not be real.", "Spin–orbit coupling takes the ground state's density of states at the Fermi level from 0.42 to 0.52 per eV per atom."]}, "run_times": {"this_property": ["r²SCAN single point with band energies, 8 runs (10 atoms, 600 k-points, spin-polarised): from 13 s (bands at 59 k-points) to 55 s (bands at 417 k-points) on 16 vCPUs (AMD EPYC), summing to 4.7 min.", "BoltzTraP2, band interpolation and Boltzmann transport, 4 runs (10 atoms, 14 bands): from 7 s (59 irreducible k-points) to 16 s (834 irreducible k-points) on 4 vCPUs (AMD EPYC), summing to 41 s.", "Together these used 78 vCPU-minutes."]}}